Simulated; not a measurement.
{"series": "Ions by the loss of O from TaOIₙ, in the gas", "what_changes": "the number of I ligands, n", "about": "These values are gathered from the members' own records, and the series may have further members that aren't given here. A pair of members is compared in the methods that have both. The methods disagree on it if two put it in opposite orders, each by more than any stated margin, and it's otherwise too close to tell if one is within that margin. Signs are counted likewise. A percentage is null where the mean size is within the margin. Agreement between methods doesn't show that they're right.", "quantities": [{"quantity": "the threshold at 0 K of dissociative attachment, with the electron on what is lost, in eV", "methods_and_checks": ["A threshold is the least energy that an electron has to bring for the parts at rest, with no barrier or resonance calculated, and a negative one means that the step gives out energy. Single points in PySCF, in a triple-zeta basis with diffuse functions (quadruple zeta for CCSD(T)), on ωB97X-D3(BJ) structures, with a shared spin–orbit shift and, unless the value is vertical, zero-point energy. A member may never have been made. Each ion has the lowest form that any start reached. Other isomers weren't searched for, and may lie lower. Thresholds of attachment aren't checked against measurements."], "members": [{"member": "e⁻ + TaO → Ta + O⁻", "note": "ωB97M-V is 0.38 eV from CCSD(T) for this value, so the main value is unsure. The spin–orbit shift, which is only rough for a transition metal's ions, is 0.18 eV for this value. Its own record has more doubts.", "ωB97M-V": 6.21, "PBE0-D3(BJ)": 6.39, "r²SCAN-D4": 6.66, "B2GP-PLYP-D3(BJ)": 6.68, "CCSD(T)": 6.59}, {"member": "e⁻ + TaOI → TaI + O⁻", "note": "The methods disagree on the spin of TaI: the triplet is lower in ωB97M-V, by up to 0.12 eV. The relaxed TaI is taken as the quintet in every method. The singlet of TaOI lies too close to its triplet to be sure of its spin.", "ωB97M-V": 6.77, "PBE0-D3(BJ)": 6.75, "r²SCAN-D4": 6.94, "B2GP-PLYP-D3(BJ)": 7.19, "CCSD(T)": 7.02}, {"member": "e⁻ + TaOI2 → TaI2 + O⁻", "note": "The doublet of TaI2 lies too close to its quartet to be sure of its spin.", "ωB97M-V": 6.63, "PBE0-D3(BJ)": 6.59, "r²SCAN-D4": 6.8, "B2GP-PLYP-D3(BJ)": 6.96, "CCSD(T)": 6.81}], "agreement": {"margin": 0.05, "all methods": {"on_each_member's_sign": {"agree": 3, "disagree": 0}, "on_each_pair's_order": {"agree": 3, "disagree": 0}}, "PBE0-D3(BJ) against ωB97M-V": {"on_each_member's_sign": {"agree": 3, "disagree": 0}, "on_each_pair's_order": {"agree": 3, "disagree": 0}, "mean_difference": 0.04, "mean_absolute_difference_as_percent_of_the_mean_size": 1.2, "mean_absolute_difference_in_changes_between_members_as_percent_of_their_mean_size": 39.3}, "r²SCAN-D4 against ωB97M-V": {"on_each_member's_sign": {"agree": 3, "disagree": 0}, "on_each_pair's_order": {"agree": 3, "disagree": 0}, "mean_difference": 0.263, "mean_absolute_difference_as_percent_of_the_mean_size": 4.0, "mean_absolute_difference_in_changes_between_members_as_percent_of_their_mean_size": 50.0}, "B2GP-PLYP-D3(BJ) against ωB97M-V": {"on_each_member's_sign": {"agree": 3, "disagree": 0}, "on_each_pair's_order": {"agree": 3, "disagree": 0}, "mean_difference": 0.407, "mean_absolute_difference_as_percent_of_the_mean_size": 6.2, "mean_absolute_difference_in_changes_between_members_as_percent_of_their_mean_size": 25.0}, "CCSD(T) against ωB97M-V": {"on_each_member's_sign": {"agree": 3, "disagree": 0}, "on_each_pair's_order": {"agree": 3, "disagree": 0}, "mean_difference": 0.27, "mean_absolute_difference_as_percent_of_the_mean_size": 4.1, "mean_absolute_difference_in_changes_between_members_as_percent_of_their_mean_size": 35.7}}}, {"quantity": "the threshold at 0 K of dissociative ionisation, in eV", "methods_and_checks": ["A threshold is the least energy that an electron has to bring for the parts at rest, with no barrier or resonance calculated, and a negative one means that the step gives out energy. Single points in PySCF, in a triple-zeta basis with diffuse functions (quadruple zeta for CCSD(T)), on ωB97X-D3(BJ) structures, with a shared spin–orbit shift and, unless the value is vertical, zero-point energy. A member may never have been made. Each ion has the lowest form that any start reached. Other isomers weren't searched for, and may lie lower. The check that follows covers only the members that are marked as within it. On 16 measured thresholds of dissociative ionisation (of halomethanes, three hydrides and three carbonyls), ωB97M-V is off by a mean of 0.25 eV (2.1%), which passes the limit of 3% that was set beforehand, as do its trends."], "members": [{"member": "e⁻ + TaO → Ta⁺ + O + 2 e⁻", "note": "CCSD(T) is unsure, since its triples move it by 0.81 eV for this value. One determinant may give only part of the spin–orbit lowering of the free Ta⁺, so thresholds that produce it may be too high.", "ωB97M-V": 15.39, "PBE0-D3(BJ)": 15.16, "r²SCAN-D4": 15.4, "B2GP-PLYP-D3(BJ)": 15.67, "CCSD(T)": 15.62}, {"member": "e⁻ + TaOI → TaI⁺ + O + 2 e⁻", "note": "The singlet of TaOI lies too close to its triplet to be sure of its spin.", "ωB97M-V": 15.19, "PBE0-D3(BJ)": 15.09, "r²SCAN-D4": 15.37, "B2GP-PLYP-D3(BJ)": 15.37, "CCSD(T)": 15.28}, {"member": "e⁻ + TaOI2 → TaI2⁺ + O + 2 e⁻", "ωB97M-V": 15.49, "PBE0-D3(BJ)": 15.29, "r²SCAN-D4": 15.56, "B2GP-PLYP-D3(BJ)": 15.54, "CCSD(T)": 15.57}], "agreement": {"margin": 0.05, "all methods": {"on_each_member's_sign": {"agree": 3, "disagree": 0}, "on_each_pair's_order": {"agree": 1, "disagree": 1, "too_close_to_tell": 1}}, "PBE0-D3(BJ) against ωB97M-V": {"on_each_member's_sign": {"agree": 3, "disagree": 0}, "on_each_pair's_order": {"agree": 3, "disagree": 0}, "mean_difference": -0.177, "mean_absolute_difference_as_percent_of_the_mean_size": 1.2, "mean_absolute_difference_in_changes_between_members_as_percent_of_their_mean_size": 43.3}, "r²SCAN-D4 against ωB97M-V": {"on_each_member's_sign": {"agree": 3, "disagree": 0}, "on_each_pair's_order": {"agree": 2, "disagree": 0, "too_close_to_tell": 1}, "mean_difference": 0.0867, "mean_absolute_difference_as_percent_of_the_mean_size": 0.6, "mean_absolute_difference_in_changes_between_members_as_percent_of_their_mean_size": 56.7}, "B2GP-PLYP-D3(BJ) against ωB97M-V": {"on_each_member's_sign": {"agree": 3, "disagree": 0}, "on_each_pair's_order": {"agree": 2, "disagree": 1}, "mean_difference": 0.17, "mean_absolute_difference_as_percent_of_the_mean_size": 1.1, "mean_absolute_difference_in_changes_between_members_as_percent_of_their_mean_size": 76.7}, "CCSD(T) against ωB97M-V": {"on_each_member's_sign": {"agree": 3, "disagree": 0}, "on_each_pair's_order": {"agree": 2, "disagree": 0, "too_close_to_tell": 1}, "mean_difference": 0.133, "mean_absolute_difference_as_percent_of_the_mean_size": 0.9, "mean_absolute_difference_in_changes_between_members_as_percent_of_their_mean_size": 50.0}}}, {"quantity": "the threshold at 0 K of dissociative attachment, with the electron on what remains, in eV", "methods_and_checks": ["A threshold is the least energy that an electron has to bring for the parts at rest, with no barrier or resonance calculated, and a negative one means that the step gives out energy. Single points in PySCF, in a triple-zeta basis with diffuse functions (quadruple zeta for CCSD(T)), on ωB97X-D3(BJ) structures, with a shared spin–orbit shift and, unless the value is vertical, zero-point energy. A member may never have been made. Each ion has the lowest form that any start reached. Other isomers weren't searched for, and may lie lower. Thresholds of attachment aren't checked against measurements."], "members": [{"member": "e⁻ + TaO → Ta⁻ + O", "note": "The spin–orbit shift, which is only rough for a transition metal's ions, is 0.13 eV for this value. One determinant may give only part of the spin–orbit lowering of the free Ta⁻, so thresholds that produce it may be too high.", "ωB97M-V": 7.9, "PBE0-D3(BJ)": 7.62, "r²SCAN-D4": 7.93, "B2GP-PLYP-D3(BJ)": 8.26, "CCSD(T)": 8.01}, {"member": "e⁻ + TaOI → TaI⁻ + O", "note": "The singlet of TaOI lies too close to its triplet to be sure of its spin.", "ωB97M-V": 6.31, "PBE0-D3(BJ)": 6.55, "r²SCAN-D4": 6.92, "B2GP-PLYP-D3(BJ)": 6.76, "CCSD(T)": 6.51}, {"member": "e⁻ + TaOI2 → TaI2⁻ + O", "note": "The methods disagree on the spin of TaI2⁻: the quintet is lower in PBE0-D3(BJ) and r²SCAN-D4, by up to 0.16 eV. The relaxed TaI2⁻ is taken as the triplet in every method.", "ωB97M-V": 6.05, "PBE0-D3(BJ)": 6.3, "r²SCAN-D4": 6.75, "B2GP-PLYP-D3(BJ)": 6.5, "CCSD(T)": 6.33}], "agreement": {"margin": 0.05, "all methods": {"on_each_member's_sign": {"agree": 3, "disagree": 0}, "on_each_pair's_order": {"agree": 3, "disagree": 0}}, "PBE0-D3(BJ) against ωB97M-V": {"on_each_member's_sign": {"agree": 3, "disagree": 0}, "on_each_pair's_order": {"agree": 3, "disagree": 0}, "mean_difference": 0.07, "mean_absolute_difference_as_percent_of_the_mean_size": 3.8, "mean_absolute_difference_in_changes_between_members_as_percent_of_their_mean_size": 28.6}, "r²SCAN-D4 against ωB97M-V": {"on_each_member's_sign": {"agree": 3, "disagree": 0}, "on_each_pair's_order": {"agree": 3, "disagree": 0}, "mean_difference": 0.447, "mean_absolute_difference_as_percent_of_the_mean_size": 6.6, "mean_absolute_difference_in_changes_between_members_as_percent_of_their_mean_size": 36.2}, "B2GP-PLYP-D3(BJ) against ωB97M-V": {"on_each_member's_sign": {"agree": 3, "disagree": 0}, "on_each_pair's_order": {"agree": 3, "disagree": 0}, "mean_difference": 0.42, "mean_absolute_difference_as_percent_of_the_mean_size": 6.2, "mean_absolute_difference_in_changes_between_members_as_percent_of_their_mean_size": 4.9}, "CCSD(T) against ωB97M-V": {"on_each_member's_sign": {"agree": 3, "disagree": 0}, "on_each_pair's_order": {"agree": 3, "disagree": 0}, "mean_difference": 0.197, "mean_absolute_difference_as_percent_of_the_mean_size": 2.9, "mean_absolute_difference_in_changes_between_members_as_percent_of_their_mean_size": 9.2}}}]}